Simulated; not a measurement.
{"formula": "Lu3Au3Sb4", "space_group": "I-43d", "property": "refractive index and optical absorption", "method": {"name": "r²SCAN by independent particles, moved to HSE06's gap, without excitons, local fields, phonons or spin–orbit coupling", "program": "dft", "known_error": "In our tests on 54 crystals with direct gaps over 1.2 eV, it missed the refractive index measured below the gap by 3% on average, while Abbe numbers were about a quarter too high, and absorption near the edge was often only half the measured."}, "notes": ["If p, d or f levels of Au and Sb form a band edge, spin–orbit coupling mixes them, which can brighten a weak or forbidden transition, though not one that parity forbids."], "caution": "Some of these results are doubtful; see the notes after them.", "values": {"refractive_index_at_long_wavelengths": 4.67, "electronic_permittivity": 21.8, "refractive_index_at_589_nm": 5.14, "abbe_number": null, "onset_of_direct_absorption_at_1_per_μm_eV": 1.27, "onset_above_band_gap_eV": 0.29, "onset_of_direct_absorption_at_10_per_μm_eV": 1.59, "direct_absorption_at_589_nm_per_μm": 68, "efficiency_of_an_ideal_solar_cell_0.5_μm_thick_by_direct_absorption_percent": 23.6}, "structure": {"cell": {"a": 9.793}, "sites": [["Lu", "12a", 0.375, 0, 0.25], ["Au", "12b", 0.875, 0, 0.25], ["Sb", "16c", 0.0888, 0.0888, 0.0888]], "relaxed_in": "r²SCAN", "starting_structure": "a calculated one from the Materials Project"}, "ground_state": {"method": "r²SCAN", "program": "dft", "energy_above_hull_meV_per_atom": 0, "magnetic_order": "none"}, "notes_on_the_results": {"notes": ["Every transition is moved up by 0.23 eV, which makes the least direct gap 1.18 eV, as in HSE06. The band gap in HSE06 is 0.98 eV, and without phonons nothing is absorbed between the two.", "The transition across r²SCAN's least direct gap, at Γ, is weak: its Kane energy 2|p|²/m is 0.04 eV, as a mean over polarisations. Several states lie at each end, and the Kane energy is summed over those at one end. The first transition at that point whose mean Kane energy is 1 eV or more lies 0.57 eV higher.", "Up to 8 eV, the mean ε₂, smoothed by 0.1 eV, has a peak of 35 at 2.0 eV.", "Light of 589 nm lies above the direct gap, so the index there is the real part of a complex one, which we haven't tested and which can change fast with the wavelength. The index doesn't rise from 656 nm to 486, where it is 6.32 and 4.67, so it has no Abbe number.", "Sunlight (AM1.5G) offers 49.4 mA/cm² above the band gap of 0.98 eV, of which a film 500 nm thick on a mirror, with no reflection at its front, absorbs 37.5 by direct transitions. With only the radiative loss of a perfect absorber with that gap, a film's efficiency would be 23.6%.", "Spin–orbit coupling, which is left out, narrows the least direct gap by 0.13 eV, and may move the onsets by as much.", "The onsets share the error of HSE06's gap. In our tests on 27 semiconductors to which it gave under 1 eV, HSE06 missed the measured gap by 0.2 eV on average.", "The remaining notes are on the crystal's structure and ground state.", "Without spin–orbit coupling, a narrow gap in r²SCAN of a compound of Sb, Te, Hg or Tl can be too wide as well as too narrow."]}, "run_times": {"this_property": ["HSE06 single point with band energies (20 atoms, 32 k-points, bands at 2 k-points): 70 s on 32 vCPUs (AMD EPYC).", "r²SCAN single point with independent-particle optics (20 atoms, 5×5×5 k-mesh, 309 bands, k·p interpolation between the k-points): 2.2 min on 4 vCPUs (AMD EPYC).", "r²SCAN single point with independent-particle optics (20 atoms, 5×5×5 k-mesh, 1 k-point for the optics, 60 empty bands): 71 s on 4 vCPUs (AMD EPYC).", "Together these used 51 vCPU-minutes."]}}